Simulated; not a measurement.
{"formula": "Sc3Ru2Cu", "space_group": "P4/mmm", "property": "plasma frequency and Fermi velocity", "method": {"name": "r²SCAN", "program": "The DFT code and BoltzTraP2 26.3.1", "known_error": "In our tests on 28 metals, its plasma frequencies missed the measured ones by 13% in the median and were mostly too high, most of all in the magnets Fe and FeSn, at 1.7 and 2.6 times the measured."}, "notes": ["BoltzTraP2 interpolated the bands from 480 irreducible k-points. The sums over the Fermi surface are at 300 K, without spin–orbit coupling. The plasma frequency is Drude's, unscreened. All electrons are taken to have one mean free path λ, which isn't calculated. Correlations that make electrons heavier are left out."], "values": {"plasma_frequency_eV": 4.78, "rms_fermi_velocity_1e5_m_per_s": 5.31, "resistivity_times_mean_free_path_1e-16_ohm_m2": 12.5, "lowest_plasma_frequency_eV": 4.52, "highest_plasma_frequency_eV": 5.26, "resistivity_times_mean_free_path_along_best_axis_1e-16_ohm_m2": 12.3, "resistivity_times_mean_free_path_along_worst_axis_1e-16_ohm_m2": 12.6}, "structure": {"cell": {"a": 3.239, "c": 9.46}, "sites": [["Sc", "1a", 0, 0, 0], ["Sc", "2g", 0, 0, 0.3254], ["Ru", "2h", 0.5, 0.5, 0.1721], ["Cu", "1d", 0.5, 0.5, 0.5]], "relaxed_in": "r²SCAN", "starting_structure": "a calculated one from the Open Quantum Materials Database"}, "ground_state": {"method": "r²SCAN", "program": "dft", "energy_above_hull_meV_per_atom": 2, "magnetic_order": "none"}, "notes_on_the_results": {"notes": ["The plasma frequency is 4.52 eV in the ab plane and 5.26 along c, with a root mean square of 4.78. On their own k-mesh, these sums have 0.51 states per eV and atom at the Fermi level.", "The resistivity times λ is 12.6 × 10⁻¹⁶ Ω m² in the ab plane and 12.3 along c, with a harmonic mean of 12.5."]}, "run_times": {"this_property": ["r²SCAN single point with band energies, 4 runs (6 atoms, 432 k-points): from 14 s (bands at 84 k-points) to 23 s (bands at 320 k-points) on 4 vCPUs (AMD EPYC), summing to 76 s.", "r²SCAN single point with band energies (6 atoms, 432 k-points, bands at 480 k-points): 9 s on 16 vCPUs (AMD EPYC).", "BoltzTraP2, band interpolation and Boltzmann transport, 3 runs (6 atoms, 5 bands): from 9 s (84 irreducible k-points) to 11 s (480 irreducible k-points) on 4 vCPUs (AMD EPYC), summing to 31 s.", "Together these used 9.5 vCPU-minutes."]}}